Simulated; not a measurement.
{"formula": "La11Ni4Al9", "space_group": "Cmmm", "property": "Bader charges", "method": {"name": "r²SCAN, with Bader's analysis of the density", "program": "our DFT code", "known_error": "In our tests on over 100 crystals, our DFT code's and VASP's mean charges of an element differed by 0.01 e in the median, and by about 0.3 e at most, in perchlorates, where our DFT code's match a calculation with all the electrons."}, "notes": ["Sites are numbered by element in the order of the structure's list, and are given only where an element's atoms differ by 0.05 e or more.", "A Bader charge is not an oxidation state: in a salt it's usually smaller, and in an alloy it also counts how the atoms share the space.", "Our own script averages the atoms' charges, and gives any maximum of the density on a bond between two like atoms of a non-metal or metalloid to those atoms.", "Electrons between the atoms, as in an electride, count as an atom's unless the density has a maximum there."], "values": {"mean_charges_e": {"La": 1.11, "Ni": -1.23, "Al": -0.82}, "charges_of_unlike_sites_e": {"La1": 1.06, "La2": 1.22, "La3": 1.05, "La4": 1.24, "La5": 1.04, "Al1": -0.78, "Al2": -0.87, "Al3": -0.77}, "mean_basin_volumes_Å3": {"La": 24.3, "Ni": 20.9, "Al": 27.2}}, "structure": {"cell": {"a": 14.456, "b": 21.648, "c": 3.81}, "sites": [["La", "2a", 0, 0, 0], ["La", "4g", 0.3138, 0, 0], ["La", "4i", 0, 0.1647, 0], ["La", "4i", 0, 0.3757, 0], ["La", "8p", 0.2399, 0.1742, 0], ["Ni", "8q", 0.1621, 0.3967, 0.5], ["Al", "2c", 0.5, 0, 0.5], ["Al", "8q", 0.0968, 0.2709, 0.5], ["Al", "8q", 0.1565, 0.0667, 0.5]], "relaxed_in": "r²SCAN", "starting_structure": "a calculated one from the Alexandria database"}, "ground_state": {"method": "r²SCAN", "program": "our DFT code", "energy_above_hull_meV_per_atom": 53, "magnetic_order": "none"}, "run_times": {"this_property": ["Our DFT code, r²SCAN single point with Bader charges (24 atoms, 168 k-points): 36 s on 16 vCPUs (AMD EPYC)."]}}